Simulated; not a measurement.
{"formula": "CoAs3", "space_group": "Im-3", "property": "the electronic and static permittivities, Born charges and optical vibrations at Γ", "method": {"name": "the dielectric response, starting from the crystal as relaxed in r²SCAN+D3", "program": "our DFT code", "as_run": ["Our DFT code calculated the response to a field and the vibrations at Γ by perturbation theory in r²SCAN+D3, for the relaxed crystal. The k-mesh may be coarse for the vibrations. It wasn't refined further, since a small error in their forces would change the static permittivity by under 4%."], "in_general": "Perturbation theory gives the electronic permittivity and, except in most magnets, the Born charges. Where it can't take the ground state's functional, another stands in. Harmonic vibrations give the ions' part. Against measurements, r²SCAN's electronic permittivity was typically 5% off (HSE06's 2%), at worst 31% high or 66% low, and the top frequency 3%. Across 120 crystals, r²SCAN's static permittivity was typically 4% off below 20, and 21% above. Our DFT code gives the electrons' response and force constants. A repeat uses VASP. Our own scripts take slopes where runs give only forces or Berry phases, impose symmetry and sum rules, find the modes, and apply Gonze and Lee's formulas.", "caveats": ["In our tests r²SCAN's ε∞ was 7% above measurement in GaAs, but 29% in Cu₂O, whose band edge has d states."]}, "caution": "Some of these results are doubtful; see the notes after them.", "values": {"electronic_permittivity": null, "static_permittivity": null, "refractive_index": null, "birefringence": null, "lowest_optical_vibration_at_Γ_in_cm⁻¹": null, "highest_vibration_at_Γ_without_the_longitudinal_shift_in_cm⁻¹": null, "highest_vibration_at_Γ_with_the_longitudinal_shift_in_cm⁻¹": null}, "structure": {"cell": {"a": 8.156}, "sites": [["Co", "8c", 0.25, 0.25, 0.25], ["As", "24g", 0, 0.1508, 0.3416]], "relaxed_in": "r²SCAN+D3", "starting_structure": "a measured one from the Crystallography Open Database"}, "notes_on_the_results": {"notes": ["Our DFT code calculated the response to a field and the vibrations at Γ by perturbation theory in r²SCAN+D3, for the relaxed crystal. The k-mesh may be coarse for the vibrations. It wasn't refined further, since a small error in their forces would change the static permittivity by under 4%.", "This tool's values are printed only as calculated, and are too unsure to count as results. In r²SCAN+D3 the least direct gap is only 0.23 eV, which is under the limit that we set for relying on the response to a field. The response to a field didn't converge with the k-points. Our DFT code puts the error of ε∞ at 26.", "Electronic permittivity ε∞, with the ions held: 21.65. Well below the gap and above the vibrations, the mean gives a refractive index of 4.653. In r²SCAN+D3, whose gaps are usually too narrow, the least direct gap is only 0.23 eV, so the index and the figures that follow from it may be too large. In our tests r²SCAN's ε∞ was 7% above measurement in GaAs, but 29% in Cu₂O, whose band edge has d states.", "Born charges in e, as means over directions: Co −5.09, As +1.70 (principal values +1.18, +1.56 and +2.36).", "Static permittivity, with the ions free and the cell held: 27.0. Of the 5.37 that the ions add to the mean, 2.34 comes from the vibration at 298 cm⁻¹ (kinetic energy 79% Co and 21% As), 1.40 from that at 328 cm⁻¹ (75% Co and 25% As) and 1.23 from that at 171 cm⁻¹ (85% As and 15% Co). The polar vibrations' mean frequency, weighted by what each adds and taken over inverse squares, is 246 cm⁻¹. That leaves out those under 171 cm⁻¹, which together add only 0.10.", "Optical vibrations at Γ, without the longitudinal shift, run from 125 to 328 cm⁻¹, and number 45. The lowest one's kinetic energy is 98% As, and the highest one's 75% Co and 25% As. With the field that a long polar wave brings, the highest frequency in any direction is 345 cm⁻¹."], "on_the_method": {"caveats": ["This tool's values are printed only as calculated, and are too unsure to count as results.", "In r²SCAN+D3, whose gaps are usually too narrow, the least direct gap is only 0.23 eV, so the index and the figures that follow from it may be too large."]}}, "run_times": {"this_calculation": ["Our DFT code, r²SCAN+D3 DFPT Γ-point phonons, permittivity and Born charges with their ground state (16 atoms, 6×6×6 k-mesh, 10×10×10 k-mesh for the field's response in a reduced basis): 8.7 min on 32 vCPUs (AMD EPYC).", "Our DFT code, r²SCAN+D3 DFPT permittivity and Born charges with their ground state (16 atoms, 500 k-points, 720-point k-mesh for the field's response in a reduced basis): 15 min on 32 vCPUs (Intel Xeon).", "Together these used 13 vCPU-hours."]}}